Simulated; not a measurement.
{"formula": "Ni19Ge12", "space_group": "C2", "property": "plasma frequency and Fermi velocity", "method": {"name": "r²SCAN", "program": "The DFT code and BoltzTraP2 26.3.1", "known_error": "In our tests on 28 metals, its plasma frequencies missed the measured ones by 13% in the median and were mostly too high, most of all in the magnets Fe and FeSn, at 1.7 and 2.6 times the measured."}, "notes": ["BoltzTraP2 interpolated the bands from 3116 irreducible k-points. The sums over the Fermi surface are at 300 K, without spin–orbit coupling. The plasma frequency is Drude's, unscreened. All electrons are taken to have one mean free path λ, which isn't calculated. Correlations that make electrons heavier are left out."], "values": {"plasma_frequency_eV": 2.89, "rms_fermi_velocity_1e5_m_per_s": 2.67, "resistivity_times_mean_free_path_1e-16_ohm_m2": 17.3, "lowest_plasma_frequency_eV": 2.44, "highest_plasma_frequency_eV": 3.13, "resistivity_times_mean_free_path_along_best_axis_1e-16_ohm_m2": 15.6, "resistivity_times_mean_free_path_along_worst_axis_1e-16_ohm_m2": 21.5}, "structure": {"cell": {"a": 11.53, "b": 6.644, "c": 9.98, "beta": 90.02}, "sites": [["Ni", "2a", 0, 0, 0], ["Ni", "4c", -0.0007, 0.3291, 0.2417], ["Ni", "4c", 0.0046, 0.67, 0.626], ["Ni", "4c", 0.0126, 0.6636, 0.8773], ["Ni", "4c", 0.1591, 0.1526, 0.6257], ["Ni", "4c", 0.1602, 0.161, 0.374], ["Ni", "4c", 0.1658, 0.8267, 0.2478], ["Ni", "4c", 0.1702, 0.4976, 0.4995], ["Ni", "4c", 0.172, 0.1479, 0.8768], ["Ni", "4c", 0.1778, 0.1732, 0.1238], ["Ge", "2a", 0, 0.35, 0], ["Ge", "2b", 0, 0.3075, 0.5], ["Ge", "4c", 0.0154, 0.9795, 0.7524], ["Ge", "4c", 0.1492, 0.8449, 0.4979], ["Ge", "4c", 0.1683, 0.5241, 0.7478], ["Ge", "4c", 0.1754, 0.8233, 0.0041], ["Ge", "4c", 0.1817, 0.4791, 0.2518]], "relaxed_in": "r²SCAN", "starting_structure": "a calculated one from the Materials Project"}, "ground_state": {"method": "r²SCAN", "program": "dft", "energy_above_hull_meV_per_atom": 1, "magnetic_order": "none"}, "notes_on_the_results": {"notes": ["The plasma frequency is 3.13 eV at 2° from the normal to the bc plane, 3.06 along b and 2.44 at 2° from c, with a root mean square of 2.89.", "The resistivity times λ is 15.6 × 10⁻¹⁶ Ω m² along a, 16.0 along b and 21.5 along c, with a harmonic mean of 17.3."]}, "run_times": {"this_property": ["r²SCAN single point with band energies, 18 runs (31 atoms, 120 k-points): from 54 s (bands at 58 k-points) to 4.2 min (bands at 404 k-points) on 16 vCPUs, summing to 56 min.", "BoltzTraP2, band interpolation and Boltzmann transport, 5 runs (31 atoms, 11 bands): from 3 s (58 irreducible k-points) to 64 s (3,116 irreducible k-points) on 4 vCPUs (Intel Xeon), summing to 86 s.", "Together these used 15 vCPU-hours."]}}